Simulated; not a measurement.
{"formula": "SrNb2O6", "space_group": "P2_1/c", "property": "large polarons", "method": {"name": "r²SCAN, by Fröhlich's model and Feynman's solution of it, from the band masses, the Born charges and the vibrations at Γ", "program": "dft", "known_error": "In our tests on six simple semiconductors and halides, the electrons' coupling lay within 20% of the value that follows from measurements in five (listed by Devreese, arXiv:cond-mat/0004497) and was half of it in CuCl (whose measured phonon we took from memory), and holes, edges of d or f bands and compounds of Pb, Bi or Po weren't tested."}, "notes": ["Masses are in electron masses, at the polar phonons' energy from each band edge, and α is the Fröhlich coupling. The model leaves out short-range forces, which can trap a carrier whatever its α.", "The remaining notes are on the crystal's structure and ground state.", "In a wide-gap oxide of Ti, V, Nb, Ta, Mo or W, the gap in r²SCAN is typically 0 to 15% below the measured edge of absorption, by our tests."], "values": {"electron_frohlich_coupling": 3.81, "electron_polaron_binding_meV": 307, "electron_polaron_mass_m_e": 5.7, "hole_frohlich_coupling": null, "hole_polaron_binding_meV": null, "hole_polaron_mass_m_e": null, "mean_longitudinal_polar_phonon_meV": 77}, "structure": {"cell": {"a": 7.717, "b": 5.601, "c": 11.046, "beta": 90.32}, "sites": [["Sr", "4e", 0.2499, 0.0352, 0.0391], ["Nb", "4e", 0.0122, 0.5258, 0.144], ["Nb", "4e", 0.4764, 0.0336, 0.3573], ["O", "4e", 0.0336, 0.7187, 0.9743], ["O", "4e", 0.0483, 0.6373, 0.712], ["O", "4e", 0.2486, 0.1408, 0.3711], ["O", "4e", 0.2508, 0.0328, 0.6462], ["O", "4e", 0.4491, 0.6421, 0.7129], ["O", "4e", 0.4668, 0.7195, 0.9743]], "relaxed_in": "r²SCAN", "starting_structure": "a measured one from the Crystallography Open Database"}, "ground_state": {"method": "r²SCAN", "program": "dft", "energy_above_hull_meV_per_atom": 0, "magnetic_order": "none"}, "notes_on_the_results": {"notes": ["ε∞ is 4.72 and ε₀ is 32.0, and 1/ε∞ − 1/ε₀, as a mean over directions, is 0.178. The longitudinal polar modes that screen most lie between 36 and 106 meV.", "Electrons, at Γ: the conductivity mass is 2.1, and α uses ⟨√m⟩² = 2.4. Summed over the polar modes, α is 3.81, and with a mean phonon of 76 meV the length √(ħ/2mω) is 4.6 Å. The polaron is bound by 307 meV, and its mass is 5.7. With the band's anisotropy, the coupling adds to the polaron's mass, to first order, as α = 4.35 would in a round band. By direction and band, the masses run from about 1.3 to 7.3 or more, so one mass stands for them only roughly. So heavy a carrier, with so short a length, may really be a small polaron, which this model doesn't describe. The band is no ellipsoid, and by a rough estimate its warping could change the polaron's mass by a tenth to a fifth.", "Holes, at Γ: the conductivity mass is 10, and α uses ⟨√m⟩² = 8.0. Summed over the polar modes, α is 6.97, and with a mean phonon of 76 meV the length √(ħ/2mω) is 2.5 Å. The polaron is bound by 617 meV, and its mass is 170. By direction and band, the masses run from about 3.6 to 16 or more, so one mass stands for them only roughly. The polaron's binding and mass are unsure, since so strongly coupled a carrier may well trap itself and hop, which a large polaron's model doesn't describe. Many carriers would lie further from the edge than the band was followed, so the conductivity mass and the polaron's mass are rough. None of these numbers for the holes counts as a value, since in r²SCAN another valley, or a flat stretch of the band, lies within 0.05 eV of their edge, and the model leaves that out.", "Each band within 0.12 eV of an edge is calculated out to 0.4 Å⁻¹ from it, and interpolated smoothly between the calculated directions. The conductivity mass is from the carriers' mean squared speed in those bands, by Boltzmann's weights. Their kT is set to two fifths of the phonons' energy, so that a parabolic band's current would be carried at that energy.", "For the coupling and the range of masses, a band is taken as a parabola in each direction, which understates α and the polaron's mass where it flattens further out. Where it doesn't reach the phonons' energy, the parabola is fitted where it comes nearest to that, and is rough. In the coupling, a split-off band counts by its Boltzmann factor at 300 K, or is left out if it's over 0.04 eV away and flat in some direction. A polaron's mass is the conductivity mass times the factor that Feynman's whole solution gives for the ellipsoid that best fits its band."]}, "run_times": {"this_property": ["r²SCAN DFPT Γ-point phonons, permittivity and Born charges with their ground state (36 atoms, 24 k-points, 128-point k-mesh for the field's response in a reduced basis): 34 min on 16 vCPUs (AMD EPYC).", "r²SCAN single point with band energies (36 atoms, 24 k-points, bands at 105 k-points): 27 s on 16 vCPUs (AMD EPYC).", "Together these used 9.1 vCPU-hours."]}}